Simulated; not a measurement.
{"formula": "AuSb", "space_group": "Fm-3m", "property": "relaxed structure and formation energy", "method": {"name": "r²SCAN", "program": "dft", "known_error": "On compounds other than oxides and halides in our tests, it missed measured formation enthalpies by 0.06 eV per atom and volumes by 1.6% on average. Its competing phases and elements may have used any of our builds. Put on one zero, their energies agreed within 0.13 meV per atom in nine of ten, but about one magnetic run in fifty ended in another state."}, "notes": ["The values with spin–orbit coupling rest on a further run, with no atom moved. All the others leave it out.", "The hull is built from a list of measured and predicted phases of these elements, in the same method. Most of those were relaxed by a learned potential and then loosely by DFT, which in a few left the potential's cell as it was.", "In our tests the cohesive energies of 22 transition metals missed by 0.4 eV per atom on average, and a compound carries its elements' errors in proportion.", "The states at the Fermi level are averaged over about 0.1 eV.", "The formation energy is relative to fcc Au and rhombohedral Sb.", "Our list of phases has no other structure of this formula, so none was compared."], "values": {"formation_energy_eV_per_atom": -0.017, "energy_above_hull_meV_per_atom": 27, "cohesive_energy_eV_per_atom": 3.0, "band_gap_eV": 0.0, "states_at_fermi_level_per_eV_per_atom": 0.47, "unenhanced_sommerfeld_coefficient_mJ_per_K2_per_mol_of_atoms": 1.1, "density_g_per_cm3": 11.43, "volume_Å3_per_atom": 23.15, "magnetic_order": "none", "formation_energy_with_spin_orbit_eV_per_atom": -0.02, "band_gap_with_spin_orbit_eV": 0.0, "states_at_fermi_level_with_spin_orbit_per_eV_per_atom": 0.46, "dimensions_of_bonding": 3, "is_polar": false, "nearest_neighbours_Å": {"Au–Sb": 2.85}, "neighbours": {"Au": "6 Sb at 2.85 Å [octahedron]", "Sb": "6 Au at 2.85 Å [octahedron]"}, "lowest_mixture_of_other_formulas": [{"formula": "AuSb2", "space_group": "Pa-3", "share_of_atoms": 0.75, "formation_energy_eV_per_atom": -0.059, "structure_is_from": "the Materials Project"}, {"formula": "Au", "share_of_atoms": 0.25}], "energy_above_that_mixture_meV_per_atom": 27}, "structure": {"cell": {"a": 5.7}, "sites": [["Au", "4a", 0, 0, 0], ["Sb", "4b", 0.5, 0.5, 0.5]], "relaxed_in": "r²SCAN", "before_relaxation": {"source": "a calculated one from the Alexandria database", "space_group": "Pnma", "cell": {"a": 8.365, "b": 3.914, "c": 5.635}, "sites": [["Au", "4c", 0.0866, 0.25, 0.174], ["Sb", "4c", 0.1563, 0.25, 0.6675]]}}, "notes_on_the_results": {"notes": ["DFT reaches this structure both by itself and after a learned potential has taken the relaxation's first steps. No distortion of lower symmetry was looked for, except any that an order of spins or orbitals brings, so the crystal may be unstable against one.", "The crystal's relaxation began in space group Pnma with 8 atoms in the primitive cell, and ended within 0.03 Å of the higher symmetry of space group Fm-3m.", "The relaxed crystal is itself among the listed phases, one from Alexandria.", "No lower state came from starting with parallel spins."]}, "run_times": {"relaxation_and_ground_state": ["The learned potential PET-MAD, first guess at the structure, which DFT may not use (8 atoms): 13 s on 4 vCPUs (AMD EPYC).", "r²SCAN single point, 9 runs: from 5 s (2 atoms, 6×6×6 k-mesh, spin-polarised) to 32 s (8 atoms, 180 k-points, spin-polarised, light settings) on 4 vCPUs (Intel Xeon), summing to 2.1 min.", "r²SCAN relaxation, 3 runs (8 atoms): from 8 s (210 k-points, 4 steps) to 22 s (490 k-points, 6 steps) on 16 vCPUs (Intel Xeon), summing to 43 s.", "r²SCAN relaxation, 3 runs: from 8 s (2 atoms, 2,000 k-points, 2 steps) to 26 s (8 atoms, 96 k-points, 7 steps) on 4 vCPUs (Intel Xeon), summing to 51 s.", "r²SCAN single point with band energies (2 atoms, 1,024 k-points, bands at 145 k-points): 4 s on 4 vCPUs (Intel Xeon).", "r²SCAN single point with density of states (2 atoms, 14×14×14 k-mesh): 10 s on 4 vCPUs (Intel Xeon).", "r²SCAN+SOC single point with density of states (2 atoms, 14×14×14 k-mesh): 20 s on 4 vCPUs (Intel Xeon).", "Together these used 26 vCPU-minutes."]}}